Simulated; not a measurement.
{"reaction": "[TiO(H₂O)₅]²⁺ + H₄SiO₄ ⇌ [Ti(H₃SiO₄)(OH)(H₂O)₄]²⁺ + H₂O", "what": "Exchange of hydroxide, oxide or water for H₄SiO₄, to give Ti(IV) with 1 × silicate, at a net charge of +2", "ligand": {"name": "silicate", "as_a_neutral_molecule": "H₄SiO₄", "SMILES_without_its_movable_protons,_and_with_its_donors_numbered": "[O-:1][Si]([O-:2])([O-:3])[O-:4]"}, "about": "An equilibrium in water at 25 °C and infinite dilution, of the sort that decides what wet etches, cleans and polishes dissolve and keep in solution. A complex here has one central atom, and is given in its lowest form found, with whatever number of bound waters that has. Ions and ligands are crossed to fill series, so many of these species would really precipitate, polymerise or react further, or form too slowly to be seen, and none of that is considered.", "series": ["Exchange of hydroxide, oxide or water for H₄SiO₄, to give M(IV) with 1 × silicate, at a net charge of +2", "Exchange of hydroxide, oxide or water for L, with a charge of 0, to give Ti(IV) with 1 × L, at a net charge of +2", "Exchange of hydroxide, oxide or water for H₄SiO₄, to give Ti(IV) with n × silicate, at a net charge of +2", "Exchange of hydroxide, oxide or water for H₄SiO₄, to give Ti(IV) with 1 × silicate, at a net charge of q"], "method": {"solvent": "There are two models of the water, both inside a continuum. The fuller one gives each solute 12 explicit outer waters, beyond any that are bound to its centre. The other has no outer waters. The continuum has no hydrogen bonds, and hydrates small or highly charged ions too weakly, so without outer waters a reaction that neutralises charge is often too favourable by many powers of ten.", "structures": "The learned potential OrbMol-v2, with a cheap continuum and corrections from DFT, searched the number of bound waters, the donors, the protons' places, the shape and the conformation. The lowest forms were then relaxed in B3LYP-D4 by PySCF, in C-PCM water with SMD's radii, with def2-SVP on H to F, def2-TZVP on heavier atoms (less the main groups' f functions), and diffuse functions on N, chalcogens and halogens. They were ranked by their free energy in ωB97M-V, the main method, less 8 kJ/mol for each bound water, which is our estimate of its gain from outer waters. The lowest was given outer waters, as were any close second and any likely form with one or two more bound waters, which may last only among outer ones. The lowest of those was then taken, by that method and the potential's vibrations, or by DFT's own where those were in doubt. It's used in every method. The model with no outer waters uses the form from which that cluster was begun, which needn't be its own lowest. Except under its clusters, a species is described below as it is with no outer waters.", "outer_waters": "The learned potential searched about 250 arrangements of the outer waters on that form, and B3LYP-D4 relaxed the whole of the likeliest cluster in which the solute keeps its protons and ligands. Its vibrations are from one-sided differences of DFT's forces, less the potential's estimate of their anharmonic error. A solute X has the chemical potential of X(H₂O)₁₂, less that of (H₂O)₁₂ at a twelfth of the liquid's concentration. One minimum so stands for the liquid's many arrangements. Bound waters may come off as it relaxes, which leaves more than 12 outer ones, and those further ones are subtracted at water's own chemical potential. The solute's conformation isn't searched again among the waters, so it may keep an inner hydrogen bond that they would really open. A free ligand, or an ion with only water's ligands, usually has the mean of two or three independent searches. Any CCSD(T) value with outer waters is ωB97M-V's, plus what CCSD(T) changes in the reaction without them, in which each proton is for this counted as H₃O⁺ less H₂O. There is none if a species has another form among the waters.", "free_energies": "All methods share the terms for nuclear motion: a rigid rotor with B3LYP-D4's unscaled harmonic vibrations, from differences of its forces, with Grimme's free-rotor entropy for modes under about 100 cm⁻¹. Small imaginary wavenumbers, which waters' nearly free turns often give, count as real. The terms include the spin's multiplicity and the symmetry number, which for a complex and its clusters is that of its donors on the nearest ideal polyhedron, halved if it's chiral and its ligand isn't. A linear complex has the whole molecule's, if that is larger. Other forms, conformers and orbital degeneracy aren't counted. Solutes are at 1 mol/L, and water is the pure liquid.", "stand_ins": "So it searched again, with a closed-shell element standing in for the centre, for the outer waters of [TiO(H₂O)₅]²⁺, and for the outer waters of [Ti(H₃SiO₄)(OH)(H₂O)₄]²⁺. DFT relaxed both results with the real element, and the second was taken if it was clearly lower or a new form.", "energies": "Final energies are single points by PySCF, in the def2-TZVPD basis with density fitting, in SMD's continuum of water at 25 °C, with SMD18's radii for Br and I and at least 2 Å for each metal. Elements past Kr have def2's scalar-relativistic core potentials, and there is no other relativity, no spin–orbit coupling and no counterpoise correction. The second continuum is C-PCM, with 1.2 times the van der Waals radii (1.32 Å for H, and at least 2.4 Å for metals) and no surface tensions. The values in a vacuum are on the same structures. There most ions with two or more negative charges don't bind their last electrons, which only the basis holds in. CCSD(T) is a composite estimate of its basis limit in a vacuum, with ωB97M-V's solvation energy added: Hartree–Fock in quadruple zeta, MP2's correlation extrapolated from triple and quadruple zeta (both by PySCF), and Psi4's DLPNO-CCSD(T) less its local MP2 in triple zeta, with its normal cut-offs, but for a tight one on pairs and looser ones on triples. The bases are jun-cc-pV(n+d)Z for H, B to F and Al to Cl, cc-pwCVnZ for the d block, and aug-cc-pwCVnZ less its highest diffuse shell for the heavier p block, with core potentials from Cu on. The d block's outer cores and the heavier p block's d shells are correlated, and other cores are frozen. On 14 small reactions of ours, the local approximation was 0.014 eV (0.6% of their mean size) from canonical CCSD(T) on average, and at most 0.04 eV (3%), and bound every complex a little too weakly. The local approximation can err more for a metal's oxo ions than for other species. On seven such reactions it was within 0.04 eV of canonical CCSD(T) for four, and off by 1.0, 2.2 and 2.3 powers of ten for the rest, the last being for HMnO₄'s pKa with no outer waters, which it puts at −2.0 against the canonical −4.3 (about 50% off).", "water": "With outer waters, a water molecule's chemical potential is the step from (H₂O)₁₂ to (H₂O)₁₃, by the means of about 16 searches of each. Without them, it's that of one molecule in the continuum, at 55.34 mol/L.", "properties": "Charges, spins and Wiberg's bond orders are of ωB97M-V's orbitals in SMD, in intrinsic atomic orbitals that are built on the free atoms' Hartree–Fock orbitals. The frontier levels are that calculation's too, where the lowest empty one is often a diffuse state, and the dipole is about the centre of mass.", "tests": "Of 464 species that were searched again with twice the starts, 13 came out over 14 kJ/mol lower with outer waters, which is 2.5 powers of ten in a constant, and 13 as much higher. The largest fall was 25 kJ/mol. Of 925 searches of outer waters on ions that had several, 1 ended over 25 kJ/mol above their middle one, or the lower of two. Such a stray is left out, but wouldn't be noticed in a complex with a ligand, which nearly always has only one. In 189 reactions with no outer waters, ωB97M-V/def2-QZVPPD was 2.9 kJ/mol from the main method on average (4.2% of their free energies' mean size). In 189 reactions with no outer waters, ωB97M-V by Psi4 was 0.9 kJ/mol from the main method on average (1.3% of their free energies' mean size).", "runs": "The runs below include those on rival forms, whose warnings needn't apply to the forms that are used."}, "results": [{"model": "with 12 outer waters", "equation": "[TiO(H₂O)₅]²⁺ + H₄SiO₄ ⇌ [Ti(H₃SiO₄)(OH)(H₂O)₄]²⁺ + H₂O", "known_error": "We found too few measured constants of this sort to check it. As a rough guide, this is the check of our binding constants. Against 553 binding constants that were measured, or follow from measured constants, ωB97M-V's values with 12 outer waters were 2.5 powers of ten off on average (50% of their mean size), with a mean error of +1.8.", "scatter": "Independent searches of one solute's outer waters scatter by about 6 kJ/mol, which here is a standard deviation of about 1.4 in the value.", "log₁₀ K of exchange": {"ωB97M-V": 2.6, "PBE0-D3(BJ)": 2.7, "r²SCAN-D4": 3.4}}, {"model": "with no outer waters", "equation": "[TiO(H₂O)₅]²⁺ + H₄SiO₄ ⇌ [Ti(H₃SiO₄)(OH)(H₂O)₄]²⁺ + H₂O", "known_error": "We found too few measured constants of this sort to check it. As a rough guide, this is the check of our binding constants. Against 553 binding constants that were measured, or follow from measured constants, ωB97M-V's values with no outer waters were 9.3 powers of ten off on average (185% of their mean size), with a mean error of +9.3.", "log₁₀ K of exchange": {"ωB97M-V": -0.6, "PBE0-D3(BJ)": 1.0, "r²SCAN-D4": 1.9, "LC-ωPBE-D3(BJ)": -1.0}, "in_another_continuum": {"ωB97M-V in C-PCM": 1.4}}], "free_energy's_parts_kJ_per_mol": {"ωB97M-V energy in a vacuum": -58.6, "ωB97M-V SMD solvation": 42.0, "B3LYP-D4 nuclear motion, with spin and symmetry": 20.0, "total with no outer waters": 3.4, "ωB97M-V change to the model with outer waters": -18.1, "total with 12 outer waters": -14.7}, "species": [{"species": "[TiO(H₂O)₅]²⁺", "spin": "singlet", "coordination_number": 6, "shape": "octahedral", "opposite_each_other": ["H₂O and H₂O", "H₂O and H₂O", "H₂O and O"], "bonds_to_the_centre": [{"donor": "O", "B3LYP-D4_lengths_Å": [1.616], "ωB97M-V_bond_orders": [2.12]}, {"donor": "H₂O", "B3LYP-D4_lengths_Å": [2.069, 2.074, 2.078, 2.078, 2.309], "ωB97M-V_bond_orders": [0.4, 0.4, 0.39, 0.39, 0.18]}], "ωB97M-V_charges_e": {"Ti": 1.46, "H₂O, on average": 0.22, "O": -0.54}, "most_positive_proton": {"on": "O", "ωB97M-V_charge_e": 0.457, "B3LYP-D4_bond_length_Å": 0.972}, "ωB97M-V_levels_eV": {"highest filled": -12.238, "lowest empty": -0.121}, "ωB97M-V_dipole_D": 10.23, "ωB97M-V_SMD_solvation_energy_kJ_per_mol": -983.9, "CCSD_T1_diagnostic": 0.0226, "B3LYP-D4_zero_point_energy_kJ_per_mol": 331.2, "symmetry_number": 4, "searched": {"relaxations by the learned potential": 264, "constitutions ranked by DFT": 16, "forms that DFT began to relax": 6}, "other_forms": [{"form": "[Ti(OH)₂(H₂O)₄]²⁺", "spin": "singlet", "shape": "octahedral", "donors": {"H₂O": 4, "OH": 2}, "free_energy_above_it_with_no_outer_waters_kJ_per_mol": {"ωB97M-V": 10.5, "PBE0-D3(BJ)": 5.5, "r²SCAN-D4": -2.2, "LC-ωPBE-D3(BJ)": 15.5}}, {"form": "[TiO(H₂O)₆]²⁺", "spin": "singlet", "shape": "pentagonal bipyramidal", "donors": {"O": 1, "H₂O": 6}, "free_energy_above_it_with_no_outer_waters_kJ_per_mol": {"ωB97M-V": 32.3, "PBE0-D3(BJ)": 35.7, "r²SCAN-D4": 27.1, "LC-ωPBE-D3(BJ)": 39.4}}], "forms_compared_with_outer_waters": {"about": "Each is from its own search, and as DFT left it. Their free energies are by ωB97M-V and the learned potential's vibrations, and are unsure by about 10 kJ/mol. ", "forms": [{"form": "[TiO(H₂O)₅]²⁺", "spin": "singlet", "shape": "octahedral", "donors": {"H₂O": 5, "O": 1}, "free_energy_kJ_per_mol": 0}, {"form": "[Ti(OH)₂(H₂O)₄]²⁺", "spin": "singlet", "shape": "octahedral", "donors": {"H₂O": 4, "OH": 2}, "free_energy_kJ_per_mol": 2}, {"form": "[TiO(H₂O)₆]²⁺", "spin": "singlet", "shape": "pentagonal bipyramidal", "donors": {"H₂O": 6, "O": 1}, "free_energy_kJ_per_mol": 41}]}, "its_clusters_with_outer_waters": [{"hydrogen_bonds_given_to_the_outer_waters": 9, "hydrogen_bonds_taken_from_them": 2, "ωB97M-V_charge_on_them_e": 0.73, "B3LYP-D4_bonds_to_the_centre_Å": {"O": [1.625], "H₂O": [2.032, 2.038, 2.077, 2.08, 2.508]}, "ωB97M-V_chemical_potential_less_that_with_no_outer_waters_kJ_per_mol": -43.9}, {"hydrogen_bonds_given_to_the_outer_waters": 10, "hydrogen_bonds_taken_from_them": 2, "ωB97M-V_charge_on_them_e": 0.79, "B3LYP-D4_bonds_to_the_centre_Å": {"O": [1.629], "H₂O": [2.034, 2.04, 2.065, 2.065, 2.54]}, "ωB97M-V_chemical_potential_less_that_with_no_outer_waters_kJ_per_mol": -38.7}]}, {"species": "H₄SiO₄", "spin": "singlet", "the_ligands'_movable_protons_are_on": {"O": 4}, "most_positive_proton": {"on": "O", "ωB97M-V_charge_e": 0.428, "B3LYP-D4_bond_length_Å": 0.969}, "ωB97M-V_most_negative_donor's_charge_e": -0.92, "ωB97M-V_levels_eV": {"highest filled": -11.719, "lowest empty": 0.585}, "ωB97M-V_dipole_D": 0.04, "ωB97M-V_SMD_solvation_energy_kJ_per_mol": -61.8, "CCSD_T1_diagnostic": 0.011, "B3LYP-D4_zero_point_energy_kJ_per_mol": 146.7, "symmetry_number": 2, "searched": {"relaxations by the learned potential": 176, "constitutions ranked by DFT": 1, "forms that DFT began to relax": 5}, "its_clusters_with_outer_waters": [{"hydrogen_bonds_given_to_the_outer_waters": 4, "hydrogen_bonds_taken_from_them": 5, "ωB97M-V_charge_on_them_e": 0.13, "ωB97M-V_chemical_potential_less_that_with_no_outer_waters_kJ_per_mol": 3.9}, {"hydrogen_bonds_given_to_the_outer_waters": 4, "hydrogen_bonds_taken_from_them": 5, "ωB97M-V_charge_on_them_e": 0.13, "ωB97M-V_chemical_potential_less_that_with_no_outer_waters_kJ_per_mol": 3.7}, {"hydrogen_bonds_given_to_the_outer_waters": 4, "hydrogen_bonds_taken_from_them": 5, "ωB97M-V_charge_on_them_e": 0.12, "ωB97M-V_chemical_potential_less_that_with_no_outer_waters_kJ_per_mol": 6.5}]}, {"species": "[Ti(H₃SiO₄)(OH)(H₂O)₄]²⁺", "spin": "singlet", "coordination_number": 6, "shape": "octahedral", "opposite_each_other": ["H₂O and H₂O", "H₂O and O of H₃SiO₄", "H₂O and OH"], "bonds_to_the_centre": [{"donor": "O of H₃SiO₄", "B3LYP-D4_lengths_Å": [1.79], "ωB97M-V_bond_orders": [1.08]}, {"donor": "OH", "B3LYP-D4_lengths_Å": [1.771], "ωB97M-V_bond_orders": [1.22]}, {"donor": "H₂O", "B3LYP-D4_lengths_Å": [2.055, 2.061, 2.101, 2.152], "ωB97M-V_bond_orders": [0.42, 0.42, 0.35, 0.31]}], "ωB97M-V_charges_e": {"Ti": 1.55, "H₃SiO₄": -0.23, "H₂O, on average": 0.22, "OH": -0.21}, "the_ligands'_movable_protons_are_on": {"O": 3}, "most_positive_proton": {"on": "O", "ωB97M-V_charge_e": 0.459, "B3LYP-D4_bond_length_Å": 0.973}, "ωB97M-V_levels_eV": {"highest filled": -11.801, "lowest empty": -0.719}, "ωB97M-V_dipole_D": 22.02, "ωB97M-V_SMD_solvation_energy_kJ_per_mol": -972.8, "CCSD_T1_diagnostic": 0.0211, "B3LYP-D4_zero_point_energy_kJ_per_mol": 419.9, "symmetry_number": 1, "searched": {"relaxations by the learned potential": 660, "constitutions ranked by DFT": 52, "forms that DFT began to relax": 10}, "B3LYP-D4_harmonic_wavenumbers_cm⁻¹": "20 28 63 102 115 126 137 144 162 169 182 186 199 202 209 218 227 248 277 300 316 318 330 335 340 371 378 386 407 418 425 454 461 555 576 650 656 679 730 752 770 806 826 865 923 966 972 1564 1567 1568 1589 3407 3713 3716 3730 3754 3791 3795 3801 3803 3804 3808 3812", "B3LYP-D4_atoms_Å": "Ti 0.000 0.000 0.000; O 1.120 -0.636 1.243; Si 2.281 -0.441 2.384; O 1.728 -0.753 3.879; O 3.500 -1.500 2.211; O 2.719 1.126 2.154; O -1.300 0.876 1.337; O 1.185 -0.442 -1.620; O -1.067 1.199 -1.433; O 1.100 1.786 0.128; O -1.095 -1.361 -0.294; H 0.996 -0.227 4.237; H 4.029 -1.502 1.400; H 3.389 1.561 2.703; H -1.172 1.802 1.607; H -2.258 0.718 1.264; H 0.810 -0.891 -2.398; H 1.841 0.204 -1.937; H -1.597 1.947 -1.109; H -0.583 1.523 -2.212; H 0.823 2.666 -0.171; H 1.766 1.867 0.853; H -1.871 -1.447 -0.874", "its_clusters_with_outer_waters": [{"hydrogen_bonds_given_to_the_outer_waters": 10, "hydrogen_bonds_taken_from_them": 2, "ωB97M-V_charge_on_them_e": 0.86, "B3LYP-D4_bonds_to_the_centre_Å": {"O of H₃SiO₄": [1.822], "OH": [1.754], "H₂O": [2.05, 2.054, 2.103, 2.156]}, "ωB97M-V_chemical_potential_less_that_with_no_outer_waters_kJ_per_mol": -63.8}], "the_first_cluster's_B3LYP-D4_atoms_Å": "Ti 0.000 0.000 0.000; O 0.939 -0.825 1.326; Si 2.049 -0.781 2.522; O 1.339 -0.970 3.972; O 3.119 -2.018 2.432; O 2.789 0.667 2.319; O -1.338 0.914 1.255; O 1.284 -0.460 -1.536; O -0.839 1.375 -1.434; O 1.263 1.643 0.360; O -1.107 -1.275 -0.476; H 0.411 -0.619 4.051; H 3.782 -2.000 1.726; H 3.497 0.987 2.943; H -1.189 1.871 1.494; H -2.325 0.799 1.043; H 0.862 -0.915 -2.316; H 1.832 0.283 -1.917; H -0.892 2.340 -1.185; H -0.489 1.357 -2.366; H 1.497 2.426 -0.211; H 1.961 1.508 1.046; H -1.697 -1.525 -1.264; O -0.004 -1.358 -3.725; H -0.016 -0.434 -4.073; H 0.443 -1.895 -4.396; O 3.463 5.601 -0.215; H 3.323 6.490 -0.580; H 3.392 5.720 0.746; O -3.845 0.547 0.688; H -4.425 1.237 1.046; H -3.887 0.648 -0.294; O 4.689 1.473 4.005; H 4.402 2.189 4.594; H 5.474 1.824 3.555; O 1.780 3.702 -1.226; H 0.854 4.028 -1.216; H 2.350 4.417 -0.852; O -1.187 -0.058 3.944; H -1.282 0.260 3.021; H -1.356 0.721 4.496; O 0.097 1.333 -3.964; H -0.199 2.007 -4.595; H 1.045 1.522 -3.766; O -3.488 0.731 -2.021; H -3.915 1.406 -2.571; H -2.568 1.049 -1.867; O -2.500 -1.799 -2.598; H -2.973 -0.938 -2.623; H -1.715 -1.686 -3.182; O -0.926 3.968 -0.795; H -1.018 3.961 0.186; H -1.655 4.506 -1.138; O 2.508 1.588 -2.760; H 3.428 1.587 -3.066; H 2.372 2.428 -2.255; O -0.978 3.486 1.908; H -0.132 3.659 2.353; H -1.659 3.848 2.499"}], "run_times": ["a search by a learned potential (OrbMol-v2, with a cheap continuum), with single points by B3LYP-D4 in C-PCM water in PySCF, 3 runs (3 to 20 atoms): 18 to 161 s each on 8 vCPUs (AMD EPYC, Intel Xeon).", "relaxation of the likeliest forms by B3LYP-D4 in C-PCM water, in PySCF, 4 runs (17 to 26 atoms): 133 to 666 s each on 8 vCPUs (AMD EPYC).", "a search by a learned potential (OrbMol-v2, with a cheap continuum), with single points and forces by B3LYP-D4 in C-PCM water in PySCF (20 atoms): 174 s on 8 vCPUs (Intel Xeon).", "relaxation of the likeliest forms by B3LYP-D4 in C-PCM water, in PySCF, 2 runs (3 to 9 atoms): 17 to 154 s each on 4 vCPUs (AMD EPYC).", "vibrations by B3LYP-D4 in C-PCM water, in PySCF, 2 runs (3 to 9 atoms): 5 to 172 s each on 4 vCPUs (AMD EPYC).", "def2-TZVPD single points in PySCF, in four functionals in SMD water, and in ωB97M-V also in C-PCM and a vacuum, 14 runs (3 to 23 atoms): 11 to 1,255 s each on 4 vCPUs (AMD EPYC).", "vibrations by B3LYP-D4 in C-PCM water, in PySCF, 5 runs (17 to 23 atoms): 204 to 865 s each on 16 vCPUs (AMD EPYC, Intel Xeon).", "a search for forms with more bound waters by a learned potential (OrbMol-v2, with a cheap continuum), with single points by B3LYP-D4 in C-PCM water in PySCF, 2 runs (20 to 26 atoms): 55 to 86 s each on 8 vCPUs (AMD EPYC).", "a search of outer waters by a learned potential (OrbMol-v2, with a cheap continuum), 10 runs (45 to 59 atoms): 679 to 1,646 s each on 32 vCPUs (AMD EPYC, Intel Xeon).", "relaxation with outer waters by B3LYP-D4 in C-PCM water, in PySCF, 17 runs (45 to 59 atoms): 342 to 2,123 s each on 16 vCPUs (AMD EPYC, Intel Xeon).", "a search of outer waters by a learned potential (OrbMol-v2, with a cheap continuum), with a closed-shell stand-in for the centre, 7 runs (53 to 59 atoms): 1,383 to 2,131 s each on 32 vCPUs (AMD EPYC).", "def2-TZVPD single points in PySCF, in three functionals in SMD water, 9 runs (45 to 56 atoms): 561 to 1,744 s each on 16 vCPUs (AMD EPYC, Intel Xeon).", "vibrations with outer waters by B3LYP-D4 in C-PCM water, in PySCF, 10 runs (45 to 59 atoms): 1,294 to 2,419 s each on 32 vCPUs (AMD EPYC, Intel Xeon).", "a search by a learned potential (OrbMol-v2, with a cheap continuum), with single points by B3LYP-D4 in C-PCM water in PySCF (26 atoms): 459 s on 16 vCPUs (Intel Xeon).", "a search by a learned potential (OrbMol-v2, with a cheap continuum), with single points and forces by B3LYP-D4 in C-PCM water in PySCF, 2 runs (26 to 29 atoms): 485 to 594 s each on 16 vCPUs (AMD EPYC).", "def2-TZVPD single points in PySCF, in four functionals in SMD water, and in ωB97M-V also in C-PCM and a vacuum (26 atoms): 712 s on 8 vCPUs (AMD EPYC).", "def2-TZVPD single points in PySCF, in three functionals in SMD water (59 atoms): 1,618 s on 32 vCPUs (AMD EPYC)."]}